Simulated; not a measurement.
{"formula": "Dy5Ga3", "space_group": "I4/mcm", "property": "magnetic ground state among collinear orders", "method": {"name": "r²SCAN", "program": "our DFT code", "known_error": "On metals with no moment on V to Ni or in an f shell in our tests, it told rightly whether a magnet has a net moment or is an antiferromagnet in 4 of 7, gave moments to 7 of 18 that have no magnetic order, and made weak magnets' moments several times too large. Its competing phases and elements may have used one too. Put on one zero, their energies agreed within 0.13 meV per atom in nine of ten, but about one magnetic run in fifty ended in another state."}, "notes": ["The moments are spins alone, and a site's is that within a sphere whose radius is about 0.4 of its atom's shortest bond.", "A label such as Dy2 counts that element's sites, in the structure's order.", "Dy is calculated as trivalent, with its 4f electrons held in the core, so their moment and levels are left out. Its PAW file is pslibrary's, regenerated with an added f projector that was set by agreement with VASP."], "caution": "Some of these results are doubtful; see the notes after them.", "values": {"magnetic_order_without_4f_moments": "ferromagnetic", "kind_of_order_is_decided_in_this_method": false, "net_moment_without_4f_moments_μB_per_formula_unit": 0.65, "magnetisation_without_4f_moments_T": 0.037, "site_moments_without_4f_moments_μB": {"Dy2": 0.05}, "spin_polarisation_at_fermi_level_percent_without_4f_moments": -10}, "structure": {"cell": {"a": 7.601, "c": 14.075}, "sites": [["Dy", "4c", 0, 0, 0], ["Dy", "16l", 0.1705, 0.6705, 0.1472], ["Ga", "4a", 0, 0, 0.25], ["Ga", "8h", 0.3789, 0.8789, 0]], "relaxed_in": "r²SCAN", "starting_structure": "a measured one from the Crystallography Open Database"}, "ground_state": {"method": "r²SCAN", "program": "our DFT code", "energy_above_hull_meV_per_atom": 13}, "notes_on_the_results": {"notes": ["Its only moments lie outside the 4f shells of Dy. The real crystal's order would be set by the 4f moments, which are left out.", "The polarisation is averaged over about 0.1 eV, and is negative since it favours the minority spin.", "The magnetic order is undecided, since a rougher run with opposed spins, which are slight within the atomic spheres, ended near or below parallel spins and wasn't followed up. The values are for the lowest of the other states. DFT often gives a metal weak moments, outside its 4f shells, that the real one lacks, so this one's may not be real.", "No state is clearly lower than this one, of those found from seven collinear starts. One rougher run, whose opposed spins are slight within the atomic spheres, ended 1.6 meV per magnetic atom below parallel spins, and isn't counted among the other states. The atoms that count as magnetic here are 4/5 of the Dy."]}}